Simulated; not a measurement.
{"material": "rutile TiO₂ with 1 Ga for Ti and 1 Cl for O in 8 formula units, in the lowest arrangement found, stress-free", "wanted": "its permittivity, soft modes and gap, as a capacitor's dielectric", "series": ["rutile TiO₂ with 1 M for Ti and 1 Cl for O in 8 formula units, in the lowest arrangement found, stress-free: M changes", "rutile TiO₂ with 1 Ga for Ti in 8 formula units, made neutral, in the lowest arrangement found, stress-free: what makes it neutral changes", "rutile TiO₂ with n times 1 Ga for Ti and 1 Cl for O, in the lowest arrangement found, stress-free: the share changes"], "method": "Plane-wave PAW DFT in VASP 6.6.1 (a patched build, r10 and r13), at 0 K and without spin, in a neutral periodic cell, Ti₇GaO₁₅Cl. It has a cutoff of 600 eV, mostly the GW potentials, a correction for Pulay stress, and 16 k-points, moved a quarter of a step off Γ. The learned potential PET-MAD relaxed all 5 distinct arrangements of the added and missing atoms. It then searched for distortions from 184 shaken starts, and PBEsol relaxed its lowest 5 minima and went on from the lowest. The arrangements had two searches, of which the second and longer favoured symmetric ones, and replaced the first only if PBEsol put it 3 meV per formula unit lower. Each functional relaxed the atoms and the lattice itself, and went on downhill wherever a vibration at Γ was unstable, alone or with a strain, whose stiffness was taken from the learned potential. So only distortions with this cell's period were tried. Force constants are by central differences: along all 69 directions in PBEsol, and along the soft and polar ones (9 in r²SCAN+rVV10 and 10 in the LDA) in the others, with PBEsol's between the rest. Optical permittivities and Born charges are by perturbation theory, which VASP doesn't have for meta-GGAs. So each permittivity that is labelled r²SCAN+rVV10 has that functional's structure and forces, but PBEsol's optical part and Born charges on that structure. For fields of 1 MV/cm, the atoms are relaxed at fixed strain under the field's forces on their zero-field Born charges, with the symmetry that the field leaves. Gaps are on a finer mesh through Γ. A hybrid's is for the r²SCAN+rVV10 structure, as PBEsol's gap there plus the hybrid's change from it on a coarse mesh. The dielectric-dependent hybrid is PBE0 with its share of exact exchange set to 1 over PBEsol's mean optical permittivity there. In r²SCAN+rVV10 the force on an atom of Ga has a numerical ripple as it crosses the real-space grid. That was measured by sliding the whole crystal rigidly, at one k-point, and taken off the force constants, though some of it remains in the structure and in the values in a field. ", "definitions": "Permittivities are relative and at fixed strain, for one domain with classical ions at 0 K, and have no part from moving walls, hopping defects or carriers. a, b and c are the conventional axes of the ideal rutile structure, as this cell deforms them. Where it shears them, values along a, b and c are along the three perpendicular directions that lie nearest to them. A mean is a third of the trace. A numerical range is for every force constant being 0.1 eV/Å² stiffer or softer, and a permittivity is given as over a value where a direction that carries a dipole is too flat to resolve. The permittivity between two fields is the change in electric displacement over the change in field, each applied to the relaxed cell. An axis's soft mode is the lowest transverse vibration that gives at least a tenth of the ions' permittivity along it, or else the one that gives most. Where several give about a tenth, a slight change in the forces can change which that is. A negative frequency is an imaginary one. A polar distortion is one that allows a polarisation which the ions on their ideal sites wouldn't, and may be only a dopant's off-centring. Shifts are from the nearest ideal sites, less the anions' mean shift. Their polarisation has no part from the electrons, and includes that of the atoms that move around a dopant or vacancy, which isn't ferroelectricity. Space groups hold within 0.012 Å, and coordinations are Hoppe's effective ones. A cell's framework is the bonds of the cations on Ti's sites, up to 1.3 times each one's mean length. The cell counts as its phase while it keeps most of the ideal framework's bonds, gains few others, and keeps roughly its shape, so it may be tilted, distorted, or rebuilt around a dopant.", "known_errors": ["Against measurements, where the first method is judged by marks that were set beforehand. In these checks alone, a cell with any polar distortion counts as having a 1/ε of 0, since none of the measured crystals is ferroelectric.", "1/ε of rutile, anatase, SnO₂ and GeO₂ at room temperature, in r²SCAN+rVV10, PBEsol and the LDA: 7 values are off by a mean 27%, 31% and 21%, or with signs −23%, −31% and −19% (mark 20%). That misses.", "1/ε of rutile, titanates and BaZrO₃ under 50 K, in r²SCAN+rVV10, PBEsol and the LDA: 6 values are off by a mean 32%, 49% and 31%, or with signs −27%, −49% and −2.7% (mark 20%). That misses.", "1/ε between undoped oxides or their axes, in r²SCAN+rVV10, PBEsol and the LDA: 20 changes are off by 23%, 24% and 26% of their mean size (mark 50%); the sign is right in 20, 20 and 20 of 20 (mark 80%). That passes. Scored again afterwards, with each polar cell's own permittivity: 20 changes are off by 24%, 26% and 26% of their mean size; the sign is right in 20, 19 and 20 of 20.", "1/ε with doping or alloying, in rutile, perovskites and MgO, where Al in rutile has only a sign, in r²SCAN+rVV10, PBEsol and the LDA: 7 changes are off by 132%, 122% and 136% of their mean size (mark 50%); the sign is right in 8, 5 and 7 of 10 (mark 80%). That misses. Scored again afterwards, with each polar cell's own permittivity: 7 changes are off by 62%, 72% and 63% of their mean size; the sign is right in 8, 6 and 7 of 10.", "SrTiO₃'s permittivity between ±1 MV/cm at room temperature, from a fit that is probably extrapolated, and which of two directions in rutile a field lowers more, in r²SCAN+rVV10, PBEsol and the LDA: 1 value is off by 39%, 54% and 17%, or with signs 39%, 54% and 17% (mark 30%); the sign is right in 1, 1 and 1 of 1 (mark 100%). That misses.", "Undoped oxides' soft modes at room temperature, in r²SCAN+rVV10, PBEsol and the LDA: 11 values are off by a mean 17%, 27% and 15%, or with signs −14%, −27% and −9% (mark 15%). That misses.", "Undoped oxides' lattice constants at room temperature, in r²SCAN+rVV10, PBEsol and the LDA: 12 values are off by a mean 0.2%, 0.3% and 1.2%, or with signs −0.2%, −0.3% and −1.2% (mark 0.5%). That passes.", "Undoped oxides' optical permittivity, which for the first method is PBEsol's on its structure, in r²SCAN+rVV10, PBEsol and the LDA: 7 values are off by a mean 15%, 16% and 15%, or with signs 15%, 16% and 15% (mark 10%). That misses.", "Undoped oxides' gaps, mostly optical ones, in HSE06, the dielectric-dependent hybrid, r²SCAN+rVV10, PBEsol and the LDA: 18 values are off by a mean 8%, 6%, 29%, 42% and 40%, or with signs −2.6%, 3.0%, −29%, −42% and −40% (mark 10%); 11 changes are off by 38%, 20%, 38%, 48% and 43% of their mean size (mark 50%); the sign is right in 10, 11, 10, 9 and 10 of 11 (mark 80%). That passes.", "Undoped rutile TiO₂ is much too soft here. Its permittivity in r²SCAN+rVV10 is about 270 along a and 440 along c, against a measured 90 and 167 at room temperature, and 115 and 251 at 4 K (Samara and Peercy). So it probably turns polar too readily with strain or dopants. In PBEsol even the stress-free crystal distorts, by its vibration at (½, ½, ¼), which the real one doesn't.", "A ferroelectric cell's permittivity is that of one frozen domain. So a dopant or strain that makes it more polar can lower it here, and yet raise it at room temperature, by bringing the Curie point nearer. No such permittivity has a check against measurements.", "A finer k-mesh moved a soft mode's force constant by up to 0.1 eV/Å² in rutile, anatase and SrTiO₃, which is about 3% of a permittivity of 100, and 30% of one of 1,000. Equivalent axes can differ by as much. Four cases were repeated whole on finer meshes, which moved their gaps by under 1%.", "In the first 63 repeats in Quantum ESPRESSO, with other potentials, PBEsol's 1/ε differed by a median 3%. Soft crystals differed more: KTaO₃'s permittivity was about 330 here and 2,500 there, and BaO's 109 and 75.", "A doped cell is one arrangement, and not an average over them. So the arrangement, and the cell's shape, can decide the sign of a change, and of a trend with the share.", "The learned potential slightly favours polar forms. Of the first 135 cells that were searched again from another seed, two ended lower, by 1 and 4 meV per formula unit. "], "doubts": ["Some of these results are doubtful; see the notes after them."], "static_permittivity_along_a_b_c": {"r²SCAN+rVV10": [71.0, 71.0, 81.5], "PBEsol": [86.9, 86.9, 82.5], "LDA": [109, 109, 99.5]}, "mean_static_permittivity": {"r²SCAN+rVV10": 74.5, "PBEsol": 85.5, "LDA": 106}, "principal_static_permittivities": {"r²SCAN+rVV10": [29.7, 82.6, 111], "PBEsol": [27.2, 83.6, 146], "LDA": [41.3, 102, 173]}, "optical_permittivity_along_a_b_c": {"PBEsol on the r²SCAN+rVV10 structure": [6.3, 6.3, 7.46], "PBEsol": [6.21, 6.21, 7.38], "LDA": [6.52, 6.52, 7.66]}, "along b (the most polarisable axis in PBEsol)": {"static_permittivity's_numerical_range": {"r²SCAN+rVV10": [65.7, 78.7], "PBEsol": [76.7, 105], "LDA": [89.1, 165]}, "permittivity_between_fields_of_±1_MV_per_cm": {"r²SCAN+rVV10": 64.7, "PBEsol": 71.9, "LDA": 81.4}, "polarisation_gained_in_each_field_uC_per_cm2": {"r²SCAN+rVV10": [5.45, 5.82], "PBEsol": [5.99, 6.56], "LDA": [6.85, 7.39]}, "energy_stored_in_each_field_J_per_cm3": {"r²SCAN+rVV10": [2.58, 2.8], "PBEsol": [2.72, 3.02], "LDA": [3.07, 3.3]}}, "soft_mode_along_a_b_c_per_cm": {"r²SCAN+rVV10": [55, 55, 125], "PBEsol": [46, 46, 125], "LDA": [36, 36, 119]}, "its_share_of_the_ions'_permittivity": {"r²SCAN+rVV10": [0.38, 0.38, 0.37], "PBEsol": [0.47, 0.47, 0.35], "LDA": [0.54, 0.54, 0.35]}, "the_cell's_lowest_and_highest_optical_vibration_per_cm": {"PBEsol": [46, 783]}, "gap_eV": {"r²SCAN+rVV10": 2.5, "PBEsol": 2.16, "LDA": 1.99, "HSE06": 3.68, "dielectric-dependent hybrid": 3.49}, "dielectric-dependent_hybrid's_share_of_exact_exchange": 0.15, "space_group": {"r²SCAN+rVV10": "Cm, whose arrangement is itself polar", "PBEsol": "Cm, whose arrangement is itself polar", "LDA": "Cm, whose arrangement is itself polar"}, "a_b_c_A": {"r²SCAN+rVV10": [4.685, 4.685, 2.981], "PBEsol": [4.704, 4.704, 2.97], "LDA": [4.632, 4.632, 2.953]}, "angles_deg": {"r²SCAN+rVV10": [89.7, 89.7, 86.2], "PBEsol": [89.7, 89.7, 85.9], "LDA": [89.7, 89.7, 86.8]}, "volume_per_formula_unit_A3": {"r²SCAN+rVV10": 32.65, "PBEsol": 32.77, "LDA": 31.63}, "mean_polar_shift_of_Ti_along_a_b_c_A": {"r²SCAN+rVV10": [-0.084, -0.084, -0.057], "PBEsol": [-0.093, -0.093, -0.057], "LDA": [-0.064, -0.064, -0.059]}, "polarisation_of_the_ions'_shifts_by_formal_charges_uC_per_cm2": {"r²SCAN+rVV10": 24.1, "PBEsol": 25.9, "LDA": 19.9}, "what_explains_them_in_r²SCAN+rVV10": {"by_element": {"Ga": {"mean_bond_A": 1.979, "shortest_bond_A": 1.904, "coordination": 5.4, "largest_shift_A": 0.22, "mean_PBEsol_born_charge_along_a_b_c_e": [3.83, 3.83, 4.16]}, "Ti": {"mean_bond_A": 1.935, "shortest_bond_A": 1.793, "coordination": 5.2, "largest_shift_A": 0.39, "mean_PBEsol_born_charge_along_a_b_c_e": [5.47, 5.47, 6.79]}, "O": {"largest_shift_A": 0.14, "mean_PBEsol_born_charge_along_a_b_c_e": [-2.72, -2.72, -3.36]}, "Cl": {"largest_shift_A": 0.11, "mean_PBEsol_born_charge_along_a_b_c_e": [-1.32, -1.32, -1.34]}}, "framework's_bonds": {"ideal": 48, "lost": 0, "new": 0}, "valence_edge": {"over_the_mean_potential_at_the_oxygen_cores_eV": 122.77, "elements'_shares": {"O": 0.92, "Cl": 0.07}}, "conduction_edge": {"over_the_mean_potential_at_the_oxygen_cores_eV": 125.27, "elements'_shares": {"Ti": 0.9, "O": 0.08}}}, "changes": {"from": "rutile TiO₂, stress-free", "1000 over the mean static permittivity": {"r²SCAN+rVV10": 10.3, "PBEsol": 9.6, "LDA": 5.4, "methods_agree_on_the_sign": "yes"}, "the permittivity between fields of ±1 MV/cm along the most polarisable axis": {"r²SCAN+rVV10": -239.3, "PBEsol": -343.1, "LDA": -190.6, "methods_agree_on_the_sign": "yes"}, "the gap, in eV": {"r²SCAN+rVV10": 0.29, "PBEsol": 0.29, "LDA": 0.15, "HSE06": 0.28, "dielectric-dependent hybrid": 0.49, "methods_agree_on_the_sign": "yes"}}, "r²SCAN+rVV10_structure": {"cell_A": [[4.836, 4.836, 0.023], [4.529, -4.528, 0.0], [-4.697, -0.168, -5.974]], "fractional_positions": {"Ga": "0.3438 0.8623 0.7246", "Ti": "0.1126 0.6286 0.2572; 0.8771 0.3854 0.7709; 0.2177 0.2488 0.4977; 0.6205 0.1446 0.2893; 0.0620 0.9988 0.9976; 0.7173 0.7491 0.4981; 0.4657 0.4968 0.9935", "O": "0.3615 0.1793 0.7441; 0.3615 0.5648 0.7441; 0.0425 0.7387 0.4773; 0.4482 0.7489 0.4977; 0.1463 0.3193 0.2502; 0.1463 0.9309 0.2502; 0.1963 0.4982 0.9963; 0.8945 0.0693 0.7489; 0.8945 0.6796 0.7489; 0.5690 0.2605 0.5210; 0.9383 0.2459 0.4917; 0.6140 0.4296 0.2500; 0.3261 0.0007 0.0014; 0.6140 0.8204 0.2500; 0.8144 0.5005 0.0009", "Cl": "0.7162 0.9992 0.9985"}}, "notes_on_the_results": {"doubts": ["In the LDA a vibration that carries a dipole is so soft that the static permittivity along b (the most polarisable axis in PBEsol) is uncertain by more than 20%.", "In r²SCAN+rVV10, PBEsol and the LDA the cell is polar, so its permittivity may be a frozen ferroelectric's, and far from that at room temperature."]}, "run_times": ["a search with the learned potential PET-MAD, 3 runs (24 atoms): 86 to 94 s each on 16 vCPUs (Intel Xeon).", "a search with the learned potential PET-MAD, 3 runs (24 atoms): 131 to 249 s each on 32 vCPUs (AMD EPYC, Intel Xeon).", "PBEsol relaxation in VASP, 20 runs (24 atoms): 83 to 544 s each on 16 vCPUs (AMD EPYC, Intel Xeon).", "PBEsol forces on displaced atoms in VASP, 20 runs (24 atoms): 650 to 1,499 s each on 16 vCPUs (AMD EPYC, Intel Xeon).", "r²SCAN+rVV10 relaxation in VASP, 7 runs (24 atoms): 482 to 1,836 s each on 16 vCPUs (AMD EPYC, Intel Xeon).", "PBEsol permittivity and Born charges by perturbation theory in VASP, 4 runs (24 atoms): 527 to 2,245 s each on 16 vCPUs (AMD EPYC, Intel Xeon).", "r²SCAN+rVV10 forces on displaced atoms in VASP, 12 runs (24 atoms): 667 to 1,734 s each on 16 vCPUs (AMD EPYC, Intel Xeon).", "r²SCAN+rVV10 forces on a crystal that slides across the grid in VASP, 3 runs (24 atoms): 331 to 847 s each on 16 vCPUs (AMD EPYC).", "LDA relaxation in VASP, 7 runs (24 atoms): 127 to 486 s each on 16 vCPUs (AMD EPYC, Intel Xeon).", "LDA forces on displaced atoms in VASP, 9 runs (24 atoms): 190 to 956 s each on 16 vCPUs (AMD EPYC, Intel Xeon).", "r²SCAN+rVV10 relaxation under constant forces in VASP, 4 runs (24 atoms): 1,072 to 2,398 s each on 16 vCPUs (AMD EPYC).", "r²SCAN+rVV10 levels on a fine mesh in VASP (24 atoms): 1,001 s on 16 vCPUs (AMD EPYC).", "PBEsol relaxation under constant forces in VASP, 2 runs (24 atoms): 440 to 573 s each on 16 vCPUs (AMD EPYC).", "PBEsol levels on a fine mesh in VASP, 4 runs (24 atoms): 187 to 430 s each on 16 vCPUs (AMD EPYC).", "LDA permittivity and Born charges by perturbation theory in VASP (24 atoms): 1,073 s on 16 vCPUs (AMD EPYC).", "LDA relaxation under constant forces in VASP, 2 runs (24 atoms): 364 to 417 s each on 16 vCPUs (AMD EPYC).", "LDA levels on a fine mesh in VASP (24 atoms): 250 s on 16 vCPUs (AMD EPYC).", "HSE06 single point in VASP, 3 runs (24 atoms): 683 to 805 s each on 32 vCPUs (AMD EPYC, Intel Xeon).", "dielectric-dependent hybrid single point in VASP (24 atoms): 748 s on 32 vCPUs (AMD EPYC)."]}